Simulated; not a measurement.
{"formula": "Mg2CuZn2", "space_group": "Cmc2_1", "property": "optical response and colour of a metal", "method": {"name": "r²SCAN", "program": "dft", "known_error": "In our tests on 21 metals, its reflectance near 633 nm missed the measured one by 4 percentage points in the median, but by 19 to 28 in copper, TiN and AuAl₂, and in an earlier test by 38 in VN."}, "notes": ["The spectrum is that of independent particles, without local fields or spin–orbit coupling. The free electrons' damping isn't calculated, but taken as 0.1 eV. The transitions between bands are smeared by 0.1 eV, and their lifetimes, which would smooth peaks and dips, are left out.", "A reflectance is a flat surface's at normal incidence, and the colour is that of its mirror reflection in daylight. They and ε are means over polarisations. The film is free-standing and has that mean ε, and the sunlight is AM1.5G. The sphere is far smaller than the wavelength, and a value for a range is a mean over photon energy.", "r²SCAN puts the filled d bands of Cu too high, so any transitions from them begin too low, in a true metal by some tenths of an eV.", "The lowest plasmon is taken as the first energy at which ε₁ rises through zero with an ε₂ under 2, or under 5 if that zero is sharp. The strongest peak of energy loss can lie far higher. Over 8 eV ε₁ often grazes zero, so the plasmon can be many eV wide, and another zero could have counted. Its energy hasn't been tested against measurement."], "values": {"unscreened_plasma_energy_of_free_electrons_eV": 5.82, "least_unscreened_plasma_energy_over_polarisations_eV": 3.9, "polarisation_of_plasmon_and_onset": "along a", "lowest_plasmon_eV": 12.14, "interband_onset_eV": null, "reflectance_percent": {"450 nm": 75, "550 nm": 77, "633 nm": 78, "650 nm": 79}, "permittivity_at_633_nm": {"ε1": -25, "ε2": 22}, "interband_ε2": {"0.5 eV": 71, "0.75 eV": 75, "1 eV": 62, "1.25 eV": 64, "1.5 eV": 54, "2 eV": 20, "3 eV": 8.9, "5 eV": 2.6}, "plasmonic_quality_−ε1/ε2_at_633_nm": 1.2, "colour_CIELAB": {"L*": 90, "a*": -1, "b*": 1, "C*": 1}, "sunlight_absorbed_by_an_opaque_piece_percent": 22, "daylight_through_a_10_nm_film_percent": 17, "width_of_hyperbolic_range_eV": 0.0, "absorption_of_a_small_sphere_in_water_um2_per_um3": {"400 to 700 nm": 9.5, "700 to 1350 nm": 2.2}, "mean_interband_ε2_from_800_to_2500_nm": 66}, "structure": {"cell": {"a": 4.262, "b": 14.504, "c": 5.268}, "sites": [["Mg", "4a", 0, 0.0711, 0], ["Mg", "4a", 0, 0.2762, 0.2526], ["Cu", "4a", 0, 0.1212, 0.5136], ["Zn", "4a", 0, 0.3549, 0.7687], ["Zn", "4a", 0, 0.4631, 0.1618]], "relaxed_in": "r²SCAN", "starting_structure": "a calculated one from the Alexandria database"}, "ground_state": {"method": "r²SCAN", "program": "dft", "energy_above_hull_meV_per_atom": 74, "magnetic_order": "none"}, "notes_on_the_results": {"notes": ["The free electrons' plasma energy is 5.82 eV (7.4 along a, 3.9 along b and 5.6 along c). The plasmon is given for light polarised along a, where the crystal conducts best. With the transitions between bands, the lowest plasmon lies at 12.14 eV, where that polarisation's ε₁ rises through zero and ε₂, with the free electrons' part, is 0.59.", "For light polarised along a, the ε₂ of the transitions between bands is already over 1 at 0.3 eV, the lowest energy that is looked at, so no onset is given. A clear window, in which it stays under 1 just above the plasmon, is looked for only where the plasmon lies under 5 eV.", "At 633 nm, by axis, ε is −15 + 17i along a, −33 + 25i along b and −28 + 24i along c. Depending on the polarisation, it reflects 72% along a, 82% along b and 80% along c, a contrast of 10 points.", "The absorption of a small sphere of it in water has no strong, clear peak between 0.5 and 5 eV, but rises to 155 μm² per μm³ by 5 eV. The sphere's plasmon needs ε₁ near −3.5 and a small ε₂.", "From 0.37 eV to 1.12 eV, ε₁ is negative for one polarisation and positive for another. But to count as hyperbolic it has to be larger in size than ε₂ in both, and no such range is 0.05 eV wide. Within that stretch it comes nearest at 0.58 eV, where ε is −163 + 65i along a, 50 + 89i along b and −32 + 119i along c."]}, "run_times": {"this_property": ["r²SCAN single point with independent-particle optics (10 atoms, 360 k-points, 180-point k-mesh for the optics, 114 bands, k·p interpolation between the k-points): 2.2 min on 4 vCPUs (AMD EPYC)."]}}